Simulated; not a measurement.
{"formula": "Ta4ZnSi", "space_group": "I422", "property": "relaxed structure and formation energy", "method": {"name": "r²SCAN", "program": "dft", "known_error": "On alloys and other crystals with few anions or none in our tests, it missed measured formation enthalpies by 0.05 eV per atom and volumes by 1.5% on average. Its competing phases and elements may have used any of our builds. Put on one zero, their energies agreed within 0.13 meV per atom in nine of ten, but about one magnetic run in fifty ended in another state."}, "notes": ["A learned potential took the relaxation's first steps, and DFT finished it. No distortion of lower symmetry was looked for, except any that an order of spins or orbitals brings, so the crystal may be unstable against one.", "The values with spin–orbit coupling rest on a further run, with no atom moved. All the others leave it out.", "The hull is built from a list of measured and predicted phases of these elements, in the same method. Most of those were relaxed by a learned potential and then loosely by DFT, which in a few left the potential's cell as it was.", "In our tests the cohesive energies of 22 transition metals missed by 0.4 eV per atom on average, and a compound carries its elements' errors in proportion.", "The states at the Fermi level are averaged over about 0.1 eV.", "The formation energy is relative to bcc Ta, hcp Zn and diamond Si.", "Our list of phases has no other structure of this formula, so none was compared."], "values": {"formation_energy_eV_per_atom": -0.358, "energy_above_hull_meV_per_atom": 12, "cohesive_energy_eV_per_atom": 6.69, "band_gap_eV": 0.0, "states_at_fermi_level_per_eV_per_atom": 0.52, "unenhanced_sommerfeld_coefficient_mJ_per_K2_per_mol_of_atoms": 1.23, "density_g_per_cm3": 13.93, "volume_Å3_per_atom": 16.24, "magnetic_order": "none", "formation_energy_with_spin_orbit_eV_per_atom": -0.367, "band_gap_with_spin_orbit_eV": 0.0, "states_at_fermi_level_with_spin_orbit_per_eV_per_atom": 0.54, "dimensions_of_bonding": 3, "is_polar": false, "nearest_neighbours_Å": {"Zn–Si": 2.51, "Ta–Si": 2.66}, "neighbours": {"Ta": "2 Si at 2.66 Å, 2 Zn at 2.66 Å and 11 Ta at 2.79 to 3.31 Å", "Zn": "2 Si at 2.51 Å and 8 Ta at 2.66 Å", "Si": "2 Zn at 2.51 Å and 8 Ta at 2.66 Å"}, "lowest_mixture_of_other_formulas": [{"formula": "Ta3Si", "space_group": "P4_2/n", "share_of_atoms": 0.667, "formation_energy_eV_per_atom": -0.482, "structure_is_from": "the Materials Project"}, {"formula": "Ta6Zn7", "space_group": "R-3m", "share_of_atoms": 0.217, "formation_energy_eV_per_atom": -0.154, "structure_is_from": "the Materials Project"}, {"formula": "Ta4Zn3", "space_group": "P6/mmm", "share_of_atoms": 0.117, "formation_energy_eV_per_atom": -0.128, "structure_is_from": "Alexandria"}], "energy_above_that_mixture_meV_per_atom": 12}, "structure": {"cell": {"a": 6.225, "c": 5.028}, "sites": [["Ta", "8j", 0.1587, 0.6587, 0.25], ["Zn", "2a", 0, 0, 0], ["Si", "2b", 0, 0, 0.5]], "relaxed_in": "r²SCAN", "before_relaxation": {"source": "a guess, made by putting other elements into another crystal's structure, and relaxing or resizing it with learned potentials", "space_group": "I422", "cell": {"a": 6.271, "c": 4.965}, "sites": [["Ta", "8j", 0.1568, 0.6568, 0.25], ["Zn", "2a", 0, 0, 0], ["Si", "2b", 0, 0, 0.5]]}}, "notes_on_the_results": {"notes": ["The relaxed crystal is itself among the listed phases, one built by analogy with a form of Ta₄NiSi.", "No lower state came from starting with parallel spins."]}, "run_times": {"relaxation_and_ground_state": ["The learned potential PET-MAD, first guess at the structure, which DFT may not use (6 atoms): 8 s on 4 vCPUs (AMD EPYC).", "r²SCAN single point, 5 runs (6 atoms): from 7 s (7×7×7 k-mesh, light settings) to 11 s (864 k-points) on 4 vCPUs (AMD EPYC), summing to 46 s.", "r²SCAN relaxation (6 atoms, 360 k-points, 6 steps): 10 s on 4 vCPUs (AMD EPYC).", "r²SCAN relaxation (6 atoms, 864 k-points, 4 steps): 7 s on 16 vCPUs (AMD EPYC).", "r²SCAN single point with band energies (6 atoms, 8×8×8 k-mesh, bands at 216 k-points): 23 s on 4 vCPUs (AMD EPYC).", "r²SCAN single point with density of states (6 atoms, 6×6×6 k-mesh, 12×12×12 k-mesh for the density of states): 16 s on 4 vCPUs (AMD EPYC).", "r²SCAN+SOC single point with density of states (6 atoms, 6×6×6 k-mesh, 12×12×12 k-mesh for the density of states): 17 s on 16 vCPUs (AMD EPYC).", "Together these used 13 vCPU-minutes."]}}